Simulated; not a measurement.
{"formula": "Ga2O3", "space_group": "C2/m", "property": "the formation energy and the cohesive energy", "method": {"name": "the RPA on formation and cohesion, starting from the crystal as relaxed in r²SCAN", "program": "VASP 6.6.1", "as_run": ["VASP calculated the energy by the RPA, with exact exchange, on r²SCAN's orbitals, for the structure that r²SCAN relaxed, and moved no atom."], "by_quantity": ["formation energy, cohesive energy: RPA"], "in_general": "Exact exchange plus correlation in the random-phase approximation (RPA), on r²SCAN's orbitals, for the relaxed crystal, its elements and most free atoms, without vibrations. It takes metals and magnets. In our tests it missed 41 measured formation enthalpies by 0.05 eV per atom on average, and r²SCAN by 0.07. Twelve light insulators' cohesive energies were 0.1 to 0.4 eV per atom below the measurements in Goldzak et al. (2022). VASP gives the exchange and correlation energies. In a second check, our DFT code repeats them for the crystal and most elements, but no free atom. Our own scripts combine and extrapolate runs with several cutoffs, k-meshes, boxes and frozen cores.", "caveats": ["In our tests the RPA bound most nonmagnetic oxides and fluorides too weakly, usually by under 0.1 eV per atom, and at worst by about 0.2.", "The error is judged from the changes with the k-mesh and from tests against a second program. The cohesive energy's error also has an allowance for the free atoms, which is largest, and partly a guess, for an open d shell. Both errors leave out the RPA's own error.", "The RPA's orbitals, r²SCAN's and not PBEsol's, were chosen here partly because they matched measured energies and volumes slightly better, in tests that may have included this crystal."]}, "notes": ["VASP calculated the energy by the RPA, with exact exchange, on r²SCAN's orbitals, for the structure that r²SCAN relaxed, and moved no atom.", "The error is judged from the changes with the k-mesh and from tests against a second program. The cohesive energy's error also has an allowance for the free atoms, which is largest, and partly a guess, for an open d shell. Both errors leave out the RPA's own error. Between two forms of one formula the elements cancel, which usually leaves an error of 0.01 to 0.025 eV per atom. The calculations went as far as 48 k-points for Ga₂O₃."], "structure": {"cell": {"a": 12.257, "b": 3.039, "c": 5.808, "beta": 103.8}, "sites": [["Ga", "4i", 0.0905, 0, 0.2948], ["Ga", "4i", 0.3413, 0, 0.1855], ["O", "4i", 0.1642, 0, 0.6091], ["O", "4i", 0.1733, 0, 0.0635], ["O", "4i", 0.4963, 0, 0.7562]], "relaxed_in": "r²SCAN", "starting_structure": "a measured one from the Crystallography Open Database"}, "values": {"formation_energy_by_the_RPA_in_eV_per_atom": -2.15, "cohesive_energy_by_the_RPA_in_eV_per_atom": 4.71}, "notes_on_the_results": {"notes": ["Formation energy by the RPA: −2.15 ± 0.03 eV per atom, from α-Ga (space group Cmce) and O₂ molecules, whose energies were found beforehand. Solid Ga is as r²SCAN+rVV10 relaxed it.", "r²SCAN itself gives a formation energy of −2.087 eV per atom. In our tests the RPA bound most nonmagnetic oxides and fluorides too weakly, usually by under 0.1 eV per atom, and at worst by about 0.2.", "Cohesive energy by the RPA: 4.71 ± 0.06 eV per atom, from free atoms, without zero-point motion. For comparison, it gives 2.72 for α-Ga and 2.46 for O₂ molecules, in eV per atom.", "r²SCAN itself gives a cohesive energy of 4.93 eV per atom. On the same structure as the RPA, exact exchange alone gives 2.9 eV per atom."], "on_the_method": {"uncertainty_of_the_calculation": {"formation energy": "0.03 eV per atom", "cohesive energy": "0.06 eV per atom"}}}, "run_times": {"this_calculation": ["Choice of k-meshes: 1 s on 4 vCPUs (Intel Xeon).", "VASP, r²SCAN ground state, 4 runs (10 atoms): from 25 s (6 k-points) to 3.9 min (648 k-points) on 16 vCPUs, summing to 6.0 min.", "VASP, RPA@r²SCAN total energy with its ground state (10 atoms, 6 k-points, 540 eV cutoff, all bands, 360 eV response cutoff): 14 min on 32 vCPUs (AMD EPYC).", "VASP, EXX@r²SCAN energy with its ground state, 2 runs (10 atoms, 6 k-points): 40 to 55 s each on 16 vCPUs.", "VASP, RPA@r²SCAN total energy at reduced cutoffs with its ground state, 2 runs (10 atoms, 400 eV cutoff, bands to 220 eV, 150 eV response cutoff): 89 s (6 k-points) and 8.1 min (24 k-points) on 16 vCPUs.", "VASP, RPA@r²SCAN total energy at reduced cutoffs with its ground state (10 atoms, 48 k-points, 400 eV cutoff, bands to 220 eV, 150 eV response cutoff): 14 min on 32 vCPUs (AMD EPYC).", "Together these used 20 vCPU-hours."]}}